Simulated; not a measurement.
{"formula": "Rb2KNaO2", "space_group": "Ibam", "property": "band gap", "method": {"name": "HSE06, without phonons or spin–orbit coupling, but for the values that name the coupling", "program": "dft", "known_error": "In our tests on 150 semiconductors to which it gave 1 to 4 eV, HSE06 missed the measured gap by 0.3 eV on average, and was up to about 1 eV too narrow in ionic ones."}, "structure": {"cell": {"a": 6.292, "b": 12.94, "c": 5.967}, "sites": [["Rb", "8j", 0.2008, 0.3145, 0], ["K", "4a", 0, 0, 0.25], ["Na", "4b", 0.5, 0, 0.25], ["O", "8j", 0.2156, 0.6032, 0]], "relaxed_in": "r²SCAN", "starting_structure": "a calculated one from the Alexandria database"}, "values": {"band_gap_eV": 3.21, "gap_type": "direct", "valence_top_at": "Γ", "conduction_bottom_at": "Γ", "least_direct_gap_eV": 3.21, "band_gap_with_spin_orbit_eV": 3.21}, "ground_state": {"method": "r²SCAN", "program": "dft", "energy_above_hull_meV_per_atom": 17, "band_gap_eV": 2.41, "magnetic_order": "none"}, "notes_on_the_results": {"notes": ["Spin–orbit coupling doesn't change the gap in r²SCAN on this structure, and so is taken not to change HSE06's."]}, "run_times": {"this_property": ["HSE06 single point with band energies (12 atoms, 48 k-points, bands at 3 k-points): 19 s on 16 vCPUs (Intel Xeon).", "r²SCAN+SOC single point with band energies (12 atoms, 36 k-points, with a search for the band edges over many further k-points): 11 s on 16 vCPUs (Intel Xeon).", "Together these used 8.0 vCPU-minutes.", "Of these, the runs added for a study of the band edges with spin–orbit coupling (methods run: r²SCAN+SOC) used 2.9 vCPU-minutes.", "A calculation may also rest on runs that weren't added for it."]}}